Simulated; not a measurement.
{"formula": "La4Sn2N", "space_group": "P2_1/m", "property": "magnetic ground state among collinear orders", "method": {"name": "r²SCAN", "program": "dft", "known_error": "On metals with no moment on V to Ni or in an f shell in our tests, it told rightly whether a magnet has a net moment or is an antiferromagnet in 4 of 7, gave moments to 7 of 18 that have no magnetic order, and made weak magnets' moments several times too large. Its competing phases and elements may have used any of our builds. Put on one zero, their energies agreed within 0.13 meV per atom in nine of ten, but about one magnetic run in fifty ended in another state."}, "notes": ["The moments are spins alone, and a site's is that within a sphere whose radius is about 0.4 of its atom's shortest bond.", "A label such as La2 counts that element's sites, in the structure's order.", "The values with spin–orbit coupling rest on a further run, with no atom moved and the spins started along c. All the others leave it out.", "The polarisation is averaged over about 0.1 eV."], "caution": "Some of these results are doubtful; see the notes after them.", "values": {"magnetic_order": "ferromagnetic", "kind_of_order_is_decided_in_this_method": false, "net_moment_μB_per_formula_unit": 0.86, "magnetisation_T": 0.045, "site_moments_μB": {"La2": 0.04, "La3": 0.05, "Sn1": -0.06}, "spin_polarisation_at_fermi_level_percent": 24, "with_spin_orbit": {"net_spin_moment_μB_per_formula_unit": 0.84}, "without_it_on_the_same_k_points": {"net_spin_moment_μB_per_formula_unit": 0.84}, "list_of_orders": [{"order": "parallel spins", "energy_meV_per_magnetic_atom": 0}, {"order": "no moments", "energy_meV_per_magnetic_atom": 22}]}, "structure": {"cell": {"a": 6.916, "b": 7.048, "c": 9.72, "beta": 110.83}, "sites": [["La", "2e", 0.1806, 0.25, 0.0491], ["La", "2e", 0.7244, 0.25, 0.6533], ["La", "4f", 0.2363, 0.5034, 0.7211], ["Sn", "2e", 0.2321, 0.25, 0.4104], ["Sn", "2e", 0.6591, 0.25, 0.9636], ["N", "2e", 0.0828, 0.25, 0.7907]], "relaxed_in": "r²SCAN", "starting_structure": "a calculated one from the Alexandria database"}, "ground_state": {"method": "r²SCAN", "program": "dft", "energy_above_hull_meV_per_atom": 34}, "notes_on_the_results": {"notes": ["By their coarse meshes of k-points, the list's energies can be several meV off.", "The magnetic order is undecided, since a rougher run with opposed spins, which are slight within the atomic spheres, ended near or below parallel spins and wasn't followed up. The values are for the lowest of the other states. DFT often gives a metal weak moments that the real one lacks, so this one's may not be real.", "No state is clearly lower than this one, of those found from seven collinear starts. The list's distances and energies, per magnetic atom, are from rougher runs with fewer k-points, on the structure relaxed from parallel spins. With the two compared states relaxed and with the full k-points, the best other state lies 21 meV per magnetic atom higher. Most of the moment lies outside the spheres of the atoms that count as magnetic, so these energies aren't couplings between those atoms' spins. One rougher run, whose opposed spins are slight within the atomic spheres, ended level with parallel spins, and isn't counted among the other states. So parallel spins may lead by less or not at all. The atoms that count as magnetic here are 3/4 of the La."]}}